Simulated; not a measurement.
{"material": "amorphous Al₅₂Lu₂₁Hf₁₈Si₉ oxide", "nominal_atomic_percent": {"Al": 19.73, "Hf": 6.83, "Lu": 7.97, "O": 62.05, "Si": 3.42}, "how_its_cells_were_made": "The learned potential PET-MAD-S 1.6 cooled 6 melts of about 101 atoms (starting temperature 3300 to 4300 K) at 73 to 95 K/ps, with its pressure corrected to DFT's, to 45% of their starting temperature, and then to 300 K in a few ps. VASP, in r²SCAN+rVV10 without spin, then relaxed each glass's atoms and volume at 0 K. Springs kept the hot anions from pairing. So fast a quench leaves more disorder than a real glass has, and the composition may really crystallise or unmix.", "cell": "Number 4 of 6. One cell's values scatter about the glass's.", "atoms_in_the_cell": {"Al": 20, "Hf": 7, "Lu": 8, "O": 64, "Si": 4}, "structure": {"method": "A learned potential's quench, last relaxed in r²SCAN+rVV10 by our DFT code.", "cubic_cell_side_angstrom": 10.678, "positions_angstrom": {"Al": [[9.22, 2.4, 6.76], [0.65, 4.69, 0.45], [6.81, 3.95, 9.46], [5.2, 0.27, 3.9], [5.27, 5.49, 1.92], [5.24, 1.6, 9.46], [9.55, 2.61, 1.83], [3.11, 2.1, 7.17], [2.38, 8.77, 0.32], [0.8, 4.56, 7.72], [3.84, 4.36, 10.27], [10.41, 1.1, 4.17], [8.75, 5.54, 0.76], [2.3, 5.28, 3.21], [2.85, 10.4, 8.76], [3.99, 2.8, 2.44], [7.98, 1.58, 9.03], [9.1, 7.86, 6.23], [8.37, 8.87, 10.34], [7.13, 1.09, 0.87]], "Hf": [[10.44, 10.35, 7.29], [3.63, 8.01, 3.43], [10.51, 6.95, 9.22], [10.46, 10.54, 10.5], [3.67, 4.42, 5.62], [6.3, 6.79, 9.84], [8.07, 5.15, 6.94]], "Lu": [[6.86, 0.1, 6.43], [10.22, 7.6, 2.53], [1.41, 7.21, 5.6], [7.14, 2.96, 3.94], [10.26, 4.75, 4.22], [7.3, 6.44, 3.93], [5.23, 9.33, 0.88], [3.26, 7.21, 8.36]], "O": [[7.99, 3.29, 8.07], [0.19, 8.6, 6.6], [3.68, 1.25, 8.63], [0.99, 4.65, 2.28], [7.39, 7.01, 6.05], [5.86, 7.05, 1.27], [1.55, 7.92, 9.74], [0.15, 1.5, 1.17], [9.95, 6.93, 4.84], [6.66, 8.79, 9.97], [8.58, 9.57, 6.57], [8.46, 0.36, 10.41], [9.7, 9.05, 0.93], [4.49, 9.78, 2.89], [3.39, 8.07, 1.45], [4.4, 2.72, 6.19], [9.38, 10.6, 3.42], [9.65, 3.95, 0.74], [10.61, 4.9, 9.24], [9.3, 6.63, 7.55], [7.08, 5.04, 0.19], [10.1, 4.0, 6.62], [9.89, 2.71, 3.57], [1.34, 6.29, 7.66], [3.29, 3.74, 3.74], [2.88, 1.74, 1.6], [5.6, 5.23, 5.91], [5.33, 7.66, 4.71], [1.64, 5.12, 4.95], [8.48, 7.03, 10.24], [7.19, 2.45, 10.32], [3.64, 9.46, 9.98], [2.15, 4.24, 10.35], [2.6, 9.04, 4.92], [8.21, 8.33, 3.32], [8.19, 4.63, 4.96], [2.24, 3.64, 7.24], [8.93, 5.87, 2.52], [9.47, 1.27, 8.2], [3.58, 6.55, 6.23], [5.04, 3.39, 9.35], [7.17, 10.16, 1.76], [3.91, 6.03, 3.01], [5.38, 7.52, 7.7], [1.51, 10.16, 1.04], [3.15, 9.25, 7.43], [7.91, 2.08, 2.11], [5.44, 0.77, 0.33], [9.69, 9.15, 9.08], [6.48, 0.9, 8.35], [6.78, 5.42, 8.43], [4.67, 10.6, 5.6], [6.87, 10.51, 4.25], [2.27, 0.68, 6.45], [1.64, 7.19, 3.35], [4.34, 6.03, 9.82], [7.79, 1.91, 5.79], [1.12, 0.0, 8.94], [6.33, 4.74, 3.07], [5.26, 1.89, 3.3], [1.29, 0.74, 3.47], [10.36, 1.19, 5.9], [10.61, 6.38, 0.59], [4.45, 4.06, 1.24]], "Si": [[5.38, 6.87, 6.18], [1.57, 0.92, 1.92], [7.96, 9.91, 3.18], [3.18, 10.08, 6.01]]}}, "density": {"method": "The volume that VASP's r²SCAN+rVV10 gave after the learned potential's quench.", "known_error": "It was 4% from the measured density (root mean square) in 45 oxide glasses and dense films.", "g_per_cm3": 5.9}, "thermal_conductivity": {"method": "Calculated by the harmonic theory of Allen and Feldman, in r²SCAN+rVV10 without spin, by our plane-wave PAW DFT code. That relaxed the cell's atoms again at its volume, to 0.003 eV/Å, and found its force constants by perturbation theory, at 500 eV and Γ. They were interpolated to 4×4×4 wavevectors, with the long-ranged forces of the Born charges. A mode's diffusivity sums its couplings to the others by the heat flux, and we gave that sum's delta function a Gaussian's standard deviation of 1.3 meV, which is four spacings of the lower half of the modes. The modes have Bose–Einstein statistics, and the structure is frozen at every temperature. Anharmonicity, the long free paths of sound waves, any electrons' heat and a film's interfaces are left out.", "known_error": "It usually reads low, and it failed its check on films. For about 55 bulk oxide glasses at room temperature, it gave a median 0.8 of the measured value, and 0.65 to 1.1 for eight in ten. About a quarter of those were measured as diffusivities, which we multiplied by our own heat capacities. For 19 oxide and nitride films the median was 0.8 too, but that range was 0.5 to 1.6, and it predicted the changes between one laboratory's films no better than assuming none. In–Zn and In–Ga–Zn oxides read 0.45 to 0.75, and no oxide of Hf or Zr could be checked. Other temperatures are nearly unchecked, and the cold values can be much lower still, as Si₃N₄'s was at 100 K.", "at_300_k_w_per_m_k": 0.845, "along_x_y_and_z_at_300_k_w_per_m_k": [0.883, 0.818, 0.834], "by_temperature_w_per_m_k": {"100 K": 0.364, "150 K": 0.538, "200 K": 0.672, "250 K": 0.772, "300 K": 0.845, "400 K": 0.94, "500 K": 0.994, "600 K": 1.03}}, "dielectric_response": {"method": "Perturbation theory in r²SCAN+rVV10 by our DFT code, on a shifted 2×2×2 mesh, with the ions' part from the harmonic modes at Γ. One soft mode can dominate that part in a cell.", "known_error": "These weren't themselves checked against measurements. In 356 oxide cells both constants were a median 2% above those of a method in VASP, whose static constant erred by about 25% against measured oxides. That one was 1.6 to 1.8 times too high for five of nine films with much La or Zr, and only 0.4 to 0.6 of the four highest measured constants, those of Nb₂O₅, SrTa₂O₆, LaLuO₃ and a bismuth borate.", "electronic_dielectric_constant": 3.29, "static_dielectric_constant": 11.6, "mean_born_charges_e": {"Al": 2.81, "Hf": 4.55, "Lu": 3.56, "O": -2.03, "Si": 3.33}}, "run_times": ["r²SCAN+rVV10 relaxation, perturbation theory with a field and Allen–Feldman sums in our DFT code (103 atoms): 557 s on 16 vCPUs (AMD EPYC)."]}